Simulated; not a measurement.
{"formula": "C22H15Cl2O6P", "space_group": "P1", "property": "effective masses", "method": {"name": "r²SCAN+rVV10 without spin–orbit coupling or phonons, as the bare bands' conductivity masses, averaged over each edge's carriers at 300 K", "program": "The DFT code and BoltzTraP2 26.3.1"}, "notes": ["A carrier's mass is the harmonic mean over directions.", "The distance to the next band is the least at one k-point, among the states within 0.1 eV of the edge.", "A density-of-states mass gives the effective density of states at 300 K, and can lie under the conductivity mass where a band isn't parabolic.", "Values are capped at 50 mₑ. A heavier mass is only rough, and the interpolation's noise can make it far too light.", "Coordinates of k are in the reciprocal axes of the conventional cell.", "The remaining notes are on the crystal's structure and ground state.", "In a crystal of molecules, the gap in r²SCAN+rVV10 was typically 35 to 45% narrower than by G₀W₀ in our tests."], "values": {"electron_mass_mₑ": 16, "electron_masses_by_direction_mₑ": {"at 6° from [011]": 10, "at 5° from [110]": 16, "at 19° from [1−11]": "over 50"}, "electron_density_of_states_mass_mₑ": 11, "effective_density_of_conduction_states_at_300_K_per_cm3": 9.4e+20, "conduction_bottom_at": "near k = (0.32, 0.31, −0.33)", "distance_to_the_next_conduction_band_eV": 0.11, "hole_mass_mₑ": 7.8, "hole_masses_by_direction_mₑ": {"at 4° from [110]": 3.4, "at 6° from the normal to the ab plane": 16, "at 5° from [1−10]": 37}, "hole_density_of_states_mass_mₑ": 9.3, "effective_density_of_valence_states_at_300_K_per_cm3": 7.1e+20, "valence_top_at": "zone-boundary point k = (0, 0.5, −0.5)", "distance_to_the_next_valence_band_eV": 0.02}, "structure": {"cell": {"a": 7.817, "b": 8.312, "c": 9.404, "alpha": 97.98, "beta": 110.21, "gamma": 111.32}, "sites": [["C", "1a", 0, 0, 0], ["C", "1a", 0.0001, 0.6453, 0.2061], ["C", "1a", 0.0702, 0.2239, 0.7336], ["C", "1a", 0.1172, 0.358, 0.8674], ["C", "1a", 0.1284, 0.1356, 0.4945], ["C", "1a", 0.168, 0.2722, 0.6354], ["C", "1a", 0.2582, 0.5357, 0.9032], ["C", "1a", 0.3094, 0.451, 0.6723], ["C", "1a", 0.3547, 0.5819, 0.8055], ["C", "1a", 0.45, 0.0469, 0.8492], ["C", "1a", 0.533, 0.0388, 0.0035], ["C", "1a", 0.5428, 0.0376, 0.748], ["C", "1a", 0.5673, 0.5421, 0.3384], ["C", "1a", 0.5999, 0.8625, 0.398], ["C", "1a", 0.6339, 0.4199, 0.3954], ["C", "1a", 0.6499, 0.7158, 0.4399], ["C", "1a", 0.7143, 0.0238, 0.061], ["C", "1a", 0.7221, 0.02, 0.8046], ["C", "1a", 0.7801, 0.4721, 0.5509], ["C", "1a", 0.7971, 0.7686, 0.5952], ["C", "1a", 0.8077, 0.015, 0.9604], ["C", "1a", 0.8636, 0.6467, 0.6525], ["H", "1a", 0.0421, 0.3266, 0.9445], ["H", "1a", 0.1292, 0.7441, 0.1972], ["H", "1a", 0.1559, 0.1112, 0.2978], ["H", "1a", 0.2937, 0.6374, 1.0084], ["H", "1a", 0.3092, 0.0586, 0.8069], ["H", "1a", 0.3841, 0.4849, 0.5954], ["H", "1a", 0.4659, 0.7192, 0.8334], ["H", "1a", 0.4535, 0.5045, 0.2182], ["H", "1a", 0.4537, 0.0405, 0.0778], ["H", "1a", 0.4758, 0.0424, 0.6278], ["H", "1a", 0.5715, 0.2828, 0.3196], ["H", "1a", 0.7797, 0.0159, 0.1803], ["H", "1a", 0.8304, 0.3752, 0.5933], ["H", "1a", 0.9779, 0.6855, 0.7723], ["H", "1a", 0.9546, 0.7061, 0.2873], ["P", "1a", 0.8689, 0, 0.6974], ["O", "1a", 0.0427, 0.9728, 0.4733], ["O", "1a", 0.0434, 0.9859, 0.8773], ["O", "1a", 0.1137, 0.0021, 0.1293], ["O", "1a", 0.1955, 0.207, 0.3966], ["O", "1a", 0.4804, 0.8556, 0.2715], ["O", "1a", 0.7084, 0.0152, 0.5221], ["Cl", "1a", 0.0702, 0.4815, 0.2775], ["Cl", "1a", 0.7915, 0.5471, 0.0136]], "relaxed_in": "r²SCAN+rVV10", "starting_structure": "a measured one from the Crystallography Open Database"}, "ground_state": {"method": "r²SCAN+rVV10", "program": "dft", "energy_above_hull_meV_per_atom": 253, "magnetic_order": "none"}, "notes_on_the_results": {"notes": ["Electrons, whose edge lies at a point near k = (0.32, 0.31, −0.33): 9.98 mₑ at 6° from [011], 15.9 at 5° from [110] and 54 at 19° from [1−11], with a harmonic mean of 16.5. Their density-of-states mass, with all bands and valleys, is 11.2 mₑ. At the edge's own wavevector, the next band lies 0.19 eV higher. Among the states within 0.1 eV of the edge, that vertical distance falls to about 0.11 eV.", "The remaining notes are on the crystal's structure and ground state.", "Its volume ends 5% smaller than in the measured structure from which it began. The calculation leaves out thermal and zero-point expansion."], "on_the_method": {"known_error": "We have no test on crystals of molecules or on bands as narrow as its electrons' and holes', whose masses depend strongly on the functional, and whose real carriers often hop as small polarons."}}, "run_times": {"this_property": ["r²SCAN+rVV10 single point with band energies, 5 runs (46 atoms, 3×3×3 k-mesh): from 13 s (bands at 2 k-points) to 60 s (bands at 251 k-points) on 16 vCPUs (AMD EPYC), summing to 3.4 min.", "BoltzTraP2, band interpolation and Boltzmann transport (46 atoms, 9 bands, 285 irreducible k-points): 3 s on 4 vCPUs (AMD EPYC).", "Together these used 55 vCPU-minutes."]}}